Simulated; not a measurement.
{"material": "Ho on O-terminated diamond(111)", "family": "contacts to diamond", "design": {"semiconductor": "diamond", "face": "(111)", "contact": "Ho", "termination": "O"}, "name": "Ho on O-terminated diamond(111)", "semiconductor": "diamond", "semiconductor_face": "(111)", "contact": "Ho", "contact_structure": "hcp", "contact_space_group": "P6_3/mmc", "spin": "none, so any magnetic order is left out", "terminating_element": "O", "segregated_element": null, "method": "Periodic cells of alternating semiconductor and contact, each with two interfaces and its own orientation of the contact, which takes the strain. The learned potential PET-MAD chose each cell's endings and arrangement. Our DFT code then relaxed all but the semiconductor's middle in r²SCAN (PAW, 480 eV). A barrier joins r²SCAN's Fermi level to the bulk's HSE06 band edges through the electrostatic potential in that middle, with spin–orbit coupling in the valence edge. It and the interface energy are means of the cell's two interfaces. The interface energy is against the bulk semiconductor and the strained contact, whose strain energy is the learned potential's, at the chemical potentials given, which are in the middle of any range that is left free, and against the pure element for any added atoms. That with no reservoir has each cell at the potentials that favour it least, of those that the two crystals allow. A relaxation has settled once its forces are under 0.12 eV/Å and the next step promises under 0.03 eV, or once they are under 0.35 eV/Å and two steps have gained under 0.03 eV.", "check_against_measurements": {"summary": "This method failed its comparison with measurements on such contacts. Against published hole barriers of 38 contacts on bare or terminated diamond, it was 0.62 eV off (root mean square), and 0.31 eV too high on average. The difference between two contacts or terminations was 0.66 eV off, which ties with the 0.67 eV of predicting none. Compounds and interface energies are unchecked. That comparison came before terminated faces were made to keep their order, and a rerun of most of those cases was no better. The calculated gap is 5.30 eV, against a measured 5.47 (as quoted by Baumann and Nemanich, Journal of Applied Physics 83, 2072, 1998). So these values are this method's, and aren't known to be a real contact's.", "properties": {}}, "known_limit": "Where our DFT code holds a lanthanide's 4f shell in the core, it uses pslibrary's PAW files with an added f projector. That projector was set by agreement with VASP, so a repeat in VASP isn't wholly independent.", "notes": ["the interface energy includes the added atoms' binding, against their own gas or crystal, so it can be negative", "the 4f electrons of Ho are held in the core, as for a trivalent atom", "every interface is clean and at 0 K; the search lets the outer 3 to 4 Å of each crystal mix, which for a reactive metal can take up most or all of the contact, as that may be only 11 Å thick", "the search is short and can miss the lowest arrangement, and the barriers have no image lowering or band bending", "the k-mesh is shifted to leave out the zone's centre, so states at a band's very edge aren't sampled; a negative barrier means that the Fermi level lies in the band, and its size is rough", "VASP supplied the band edges' small steps from the k-mesh to the true extrema, and the spin–orbit shift", "the learned potential was given Y in place of Ho", "each face has one terminating atom for each of its outer atoms, and the search favoured arrangements that keep that layer on it under the contact"], "electron_barrier_eV": 4.28, "hole_barrier_eV": 1.01, "hse06_band_gap_eV": 5.3, "interface_energy_J_per_m2": -6.68, "interface_energy_with_no_reservoir_J_per_m2": -6.68, "values_are": "means over the cells", "cells_without_a_result": 0, "barrier_standard_error_eV": 0.37, "barrier_standard_error_is": "from the 0.52 eV by which such a contact's cells usually scatter", "chemical_potentials_against_the_elements_eV": {"C": 0.0, "Ho": 0.0}, "cells": [{"contact_face": "(0001)", "contact_strains_percent": [4.7, 4.7], "area_angstrom2": 49.4, "formula": "C198Ho24O18", "electron_barrier_eV": 4.3, "hole_barrier_eV": 1.0, "interface_energy_J_per_m2": -6.72, "k_mesh": [4, 4, 1], "largest_force_eV_per_angstrom": 0.166, "relaxation_settled": true, "thickest_mixed_layer_angstrom": 0.0, "contact_atoms": 24, "contact_atoms_over_3.6_angstrom_from_the_semiconductors": 16, "structure_from_the_learned_potential": {"lattice_angstrom": [[7.553, 0.0, 0.0], [-3.777, 6.541, 0.0], [-0.621, -0.374, 41.656]], "species": ["Ho", "Ho", "Ho", "Ho", "Ho", "Ho", "Ho", "Ho", "O", "O", "O", "O", "O", "O", "O", "O", "O", "C", "C", "C", "C", "C", "C", "C", "C", "C", "C", "C", "C", "C", "C", "C", "C", "C", "C", "C", "C", "C", "C", "C", "C", "C", "C", "C", "C", "C", "C", "C", "C", "C", "C", "C", "C", "C", "C", "C", "C", "C", "C", "C", "C", "C", "C", "C", "C", "C", "C", "C", "C", "C", "C", "C", "C", "C", "C", "C", "C", "C", "C", "C", "C", "C", "C", "C", "C", "C", "C", "C", "C", "C", "C", "C", "C", "C", "C", "C", "C", "C", "C", "C", "C", "C", "C", "C", "C", "C", "C", "C", "C", "C", "C", "C", "C", "C", "C", "C", "C", "C", "C", "C", "C", "C", "C", "C", "C", "C", "C", "C", "C", "C", "C", "C", "C", "C", "C", "C", "C", "C", "C", "C", "C", "C", "C", "C", "C", "C", "C", "C", "C", "C", "C", "C", "C", "C", "C", "C", "C", "C", "C", "C", "C", "C", "C", "C", "C", "C", "C", "C", "C", "C", "C", "C", "C", "C", "C", "C", "C", "C", "C", "C", "C", "C", "C", "C", "C", "C", "C", "C", "C", "C", "C", "C", "C", "C", "C", "C", "C", "C", "C", "C", "C", "C", "C", "C", "C", "C", "C", "C", "C", "C", "C", "C", "C", "C", "C", "O", "O", "O", "O", "O", "O", "O", "O", "O", "Ho", "Ho", "Ho", "Ho", "Ho", "Ho", "Ho", "Ho", "Ho", "Ho", "Ho", "Ho", "Ho", "Ho", "Ho", "Ho"], "cartesian_positions_angstrom": [[1.275, 5.84, -16.653], [-0.617, 2.556, -16.651], [3.172, 2.557, -16.652], [-2.5, 5.831, -16.604], [-0.829, 4.839, -13.337], [3.341, 4.847, -13.336], [1.262, 1.228, -13.335], [5.035, 1.456, -13.302], [-1.267, 6.537, -12.021], [5.036, 4.374, -12.023], [0.009, -0.003, -12.021], [-1.195, 2.218, -11.957], [1.26, 6.471, -11.955], [3.712, 2.216, -11.955], [0.093, 4.307, -11.776], [2.423, 4.31, -11.775], [1.256, 2.291, -11.775], [-1.257, 6.545, -10.599], [5.036, 4.361, -10.601], [-3.779, 6.544, -10.598], [-1.241, 2.195, -10.568], [1.26, 6.522, -10.567], [3.759, 2.193, -10.567], [0.023, 4.349, -10.445], [2.495, 4.35, -10.444], [1.26, 2.208, -10.444], [3.773, 0.726, -10.062], [6.299, 0.728, -10.062], [5.035, 2.915, -10.062], [-1.264, 5.093, -10.034], [3.783, 5.092, -10.034], [1.258, 0.721, -10.032], [1.258, 5.094, -9.944], [-0.004, 2.906, -9.946], [2.523, 2.907, -9.946], [3.774, 0.727, -8.5], [5.035, 2.913, -8.5], [6.298, 0.727, -8.499], [3.787, 5.095, -8.483], [-1.267, 5.094, -8.482], [1.259, 0.717, -8.482], [1.258, 5.098, -8.442], [-0.007, 2.903, -8.443], [2.526, 2.902, -8.443], [5.036, 1.456, -7.987], [-1.265, 3.636, -7.959], [2.524, 5.821, -7.958], [3.783, 3.638, -7.958], [-0.005, 5.823, -7.957], [-0.001, 1.447, -7.957], [2.52, 1.446, -7.958], [-2.517, 5.815, -7.956], [1.259, 3.635, -7.935], [5.035, 1.454, -6.433], [-1.264, 3.638, -6.42], [3.782, 3.637, -6.418], [2.518, 1.448, -6.42], [0.0, 1.449, -6.418], [2.523, 5.819, -6.418], [-0.004, 5.819, -6.418], [-2.517, 5.816, -6.415], [1.259, 3.635, -6.411], [3.778, 2.18, -5.91], [6.292, 2.181, -5.912], [5.036, 0.003, -5.91], [1.26, 2.18, -5.902], [2.52, 4.362, -5.904], [-2.518, 4.362, -5.902], [0.002, 0.0, -5.901], [-1.259, 6.541, -5.9], [-0.002, 4.363, -5.906], [3.778, 2.18, -4.367], [6.294, 2.18, -4.369], [5.037, 0.001, -4.367], [5.034, 4.363, -4.364], [3.778, 6.542, -4.364], [2.519, 4.36, -4.365], [1.259, 2.179, -4.364], [2.518, 0.0, -4.362], [-0.003, 4.36, -4.367], [5.037, 2.908, -3.853], [3.775, 5.089, -3.85], [6.295, 0.728, -3.852], [-0.0, 2.906, -3.852], [-1.26, 5.088, -3.85], [1.259, 0.727, -3.849], [2.519, 2.906, -3.852], [1.257, 5.087, -3.854], [3.778, 0.727, -3.852], [5.036, 2.907, -2.313], [3.777, 5.088, -2.313], [6.294, 0.727, -2.313], [0.0, 2.907, -2.313], [-1.259, 5.088, -2.313], [1.259, 0.727, -2.313], [2.518, 2.907, -2.313], [1.259, 5.088, -2.313], [3.777, 0.727, -2.313], [-1.259, 3.634, -1.799], [-2.518, 5.814, -1.799], [0.0, 1.454, -1.799], [1.259, 3.634, -1.799], [0.0, 5.814, -1.799], [2.518, 1.454, -1.799], [3.777, 3.634, -1.799], [2.518, 5.814, -1.799], [5.036, 1.454, -1.799], [-1.259, 3.634, -0.257], [-2.518, 5.814, -0.257], [0.0, 1.454, -0.257], [1.259, 3.634, -0.257], [0.0, 5.814, -0.257], [2.518, 1.454, -0.257], [3.777, 3.634, -0.257], [2.518, 5.814, -0.257], [5.036, 1.454, -0.257], [0.0, 4.361, 0.257], [-1.259, 6.541, 0.257], [1.259, 2.18, 0.257], [2.518, 4.361, 0.257], [1.259, 6.541, 0.257], [3.777, 2.18, 0.257], [5.036, 4.361, 0.257], [0.0, 0.0, 0.257], [-1.259, 2.18, 0.257], [0.0, 4.361, 1.799], [-1.259, 6.541, 1.799], [1.259, 2.18, 1.799], [2.518, 4.361, 1.799], [1.259, 6.541, 1.799], [3.777, 2.18, 1.799], [5.036, 4.361, 1.799], [0.0, 0.0, 1.799], [-1.259, 2.18, 1.799], [1.259, 5.088, 2.313], [3.777, 0.727, 2.313], [2.518, 2.907, 2.313], [3.777, 5.088, 2.313], [6.294, 0.727, 2.313], [5.036, 2.907, 2.313], [-1.259, 5.088, 2.313], [1.259, 0.727, 2.313], [0.0, 2.907, 2.313], [1.258, 5.087, 3.85], [3.776, 0.727, 3.853], [2.518, 2.907, 3.849], [3.775, 5.086, 3.85], [6.295, 0.728, 3.852], [5.036, 2.906, 3.852], [-1.259, 5.087, 3.853], [1.257, 0.727, 3.853], [0.0, 2.906, 3.852], [-2.521, 5.813, 4.363], [-0.0, 5.814, 4.365], [2.516, 1.455, 4.364], [1.26, 3.634, 4.362], [3.777, 3.633, 4.364], [-0.002, 1.455, 4.371], [5.036, 1.453, 4.367], [2.516, 5.814, 4.363], [-1.259, 3.632, 4.367], [3.777, 3.634, 5.902], [1.26, 3.634, 5.899], [-2.519, 5.814, 5.903], [0.004, 5.813, 5.905], [2.517, 1.456, 5.904], [-0.001, 1.455, 5.914], [2.518, 5.813, 5.901], [-1.259, 3.631, 5.91], [5.036, 1.454, 5.91], [-1.258, 6.541, 6.41], [3.776, 2.185, 6.42], [1.26, 2.187, 6.42], [-2.522, 4.358, 6.419], [0.005, 4.356, 6.418], [1.266, 6.539, 6.419], [2.518, 4.36, 6.415], [-0.005, -0.004, 6.419], [-1.26, 2.18, 6.433], [2.518, 0.0, 7.934], [3.778, 2.187, 7.958], [-2.523, 4.355, 7.958], [2.515, 4.361, 7.957], [0.004, 4.354, 7.957], [5.043, -0.002, 7.958], [1.257, 2.188, 7.959], [3.77, 6.538, 7.958], [6.293, 2.181, 7.988], [3.785, 0.731, 8.443], [1.251, 0.731, 8.442], [-1.26, 5.078, 8.443], [1.266, 5.082, 8.483], [3.767, 5.082, 8.483], [2.516, 2.918, 8.483], [0.003, 2.909, 8.5], [6.294, 0.724, 8.499], [5.031, 2.908, 8.501], [1.253, 0.73, 9.946], [3.782, 0.729, 9.947], [-1.261, 5.082, 9.946], [2.516, 2.913, 10.035], [3.771, 5.085, 10.033], [1.263, 5.085, 10.033], [0.002, 2.909, 10.063], [6.292, 0.724, 10.063], [5.032, 2.908, 10.065], [2.517, 1.428, 10.444], [-0.024, 5.827, 10.443], [-2.497, 5.828, 10.443], [-1.26, 3.655, 10.57], [5.016, 1.442, 10.572], [0.018, 1.443, 10.569], [2.518, 5.817, 10.596], [1.256, 3.634, 10.598], [3.777, 3.632, 10.595], [2.516, 1.342, 11.777], [-2.425, 5.87, 11.774], [-0.095, 5.865, 11.776], [-1.263, 3.703, 11.961], [4.971, 1.415, 11.964], [0.062, 1.418, 11.96], [2.52, 5.804, 12.021], [3.766, 3.636, 12.021], [1.266, 3.638, 12.024], [-1.258, 2.181, 13.307], [4.213, 5.328, 13.332], [0.84, 5.347, 13.333], [2.516, 2.412, 13.333], [2.542, 4.365, 16.57], [0.645, 1.101, 16.622], [-1.237, 4.358, 16.623], [4.437, 1.103, 16.626], [-1.235, 2.185, 19.4], [-3.121, 5.456, 19.394], [2.538, 2.179, 19.393], [0.647, 5.455, 19.394], [4.426, 1.096, 22.232], [2.535, 4.364, 22.239], [0.653, 1.1, 22.24], [-1.234, 4.365, 22.239]]}, "structure_relaxed_in_r2scan": {"lattice_angstrom": [[7.553, 0.0, 0.0], [-3.777, 6.541, 0.0], [-0.653, -0.353, 41.428]], "species": ["Ho", "Ho", "Ho", "Ho", "Ho", "Ho", "Ho", "Ho", "O", "O", "O", "O", "O", "O", "O", "O", "O", "C", "C", "C", "C", "C", "C", "C", "C", "C", "C", "C", "C", "C", "C", "C", "C", "C", "C", "C", "C", "C", "C", "C", "C", "C", "C", "C", "C", "C", "C", "C", "C", "C", "C", "C", "C", "C", "C", "C", "C", "C", "C", "C", "C", "C", "C", "C", "C", "C", "C", "C", "C", "C", "C", "C", "C", "C", "C", "C", "C", "C", "C", "C", "C", "C", "C", "C", "C", "C", "C", "C", "C", "C", "C", "C", "C", "C", "C", "C", "C", "C", "C", "C", "C", "C", "C", "C", "C", "C", "C", "C", "C", "C", "C", "C", "C", "C", "C", "C", "C", "C", "C", "C", "C", "C", "C", "C", "C", "C", "C", "C", "C", "C", "C", "C", "C", "C", "C", "C", "C", "C", "C", "C", "C", "C", "C", "C", "C", "C", "C", "C", "C", "C", "C", "C", "C", "C", "C", "C", "C", "C", "C", "C", "C", "C", "C", "C", "C", "C", "C", "C", "C", "C", "C", "C", "C", "C", "C", "C", "C", "C", "C", "C", "C", "C", "C", "C", "C", "C", "C", "C", "C", "C", "C", "C", "C", "C", "C", "C", "C", "C", "C", "C", "C", "C", "C", "C", "C", "C", "C", "C", "C", "C", "C", "C", "C", "C", "C", "O", "O", "O", "O", "O", "O", "O", "O", "O", "Ho", "Ho", "Ho", "Ho", "Ho", "Ho", "Ho", "Ho", "Ho", "Ho", "Ho", "Ho", "Ho", "Ho", "Ho", "Ho"], "cartesian_positions_angstrom": [[1.28, 5.83, -16.625], [-0.616, 2.544, -16.624], [3.178, 2.548, -16.616], [-2.5, 5.822, -16.631], [-0.835, 4.839, -13.359], [3.345, 4.846, -13.355], [1.266, 1.226, -13.356], [5.035, 1.457, -13.303], [-1.262, 6.541, -12.042], [5.033, 4.366, -12.04], [0.0, 0.003, -12.044], [-1.2, 2.224, -11.966], [1.256, 6.472, -11.967], [3.708, 2.221, -11.974], [0.081, 4.312, -11.797], [2.429, 4.311, -11.798], [1.253, 2.286, -11.797], [-1.267, 6.547, -10.611], [5.026, 4.366, -10.609], [-3.784, 6.547, -10.612], [-1.252, 2.198, -10.585], [1.247, 6.528, -10.586], [3.748, 2.198, -10.587], [0.006, 4.358, -10.474], [2.489, 4.356, -10.471], [1.248, 2.21, -10.47], [3.771, 0.726, -10.07], [6.298, 0.725, -10.069], [5.034, 2.912, -10.068], [-1.268, 5.094, -10.044], [3.782, 5.094, -10.045], [1.258, 0.72, -10.046], [1.257, 5.093, -9.962], [-0.005, 2.908, -9.961], [2.52, 2.907, -9.962], [3.77, 0.729, -8.507], [5.032, 2.913, -8.505], [6.293, 0.727, -8.508], [3.78, 5.094, -8.491], [-1.272, 5.094, -8.491], [1.256, 0.72, -8.492], [1.253, 5.1, -8.457], [-0.011, 2.907, -8.455], [2.523, 2.905, -8.455], [5.034, 1.455, -7.991], [-1.267, 3.637, -7.966], [2.52, 5.82, -7.967], [3.782, 3.637, -7.967], [-0.008, 5.822, -7.968], [-0.004, 1.448, -7.968], [2.517, 1.448, -7.966], [-2.52, 5.815, -7.967], [1.259, 3.635, -7.946], [5.035, 1.454, -6.437], [-1.265, 3.636, -6.425], [3.782, 3.635, -6.427], [2.519, 1.449, -6.426], [-0.0, 1.449, -6.427], [2.521, 5.818, -6.426], [-0.007, 5.819, -6.426], [-2.518, 5.815, -6.423], [1.258, 3.635, -6.417], [3.778, 2.179, -5.917], [6.294, 2.178, -5.916], [5.034, 0.001, -5.914], [1.26, 2.178, -5.91], [2.521, 4.362, -5.91], [-2.518, 4.362, -5.907], [0.0, 0.0, -5.907], [-1.261, 6.542, -5.906], [-0.003, 4.363, -5.908], [3.778, 2.178, -4.374], [6.293, 2.179, -4.372], [5.034, 0.002, -4.37], [5.04, 4.362, -4.367], [3.777, 6.541, -4.368], [2.522, 4.364, -4.368], [1.259, 2.177, -4.369], [2.518, -0.001, -4.367], [0.001, 4.364, -4.366], [5.035, 2.907, -3.855], [3.781, 5.088, -3.854], [6.294, 0.726, -3.855], [0.0, 2.907, -3.857], [-1.257, 5.089, -3.853], [1.26, 0.725, -3.854], [2.519, 2.908, -3.858], [1.262, 5.089, -3.855], [3.775, 0.727, -3.854], [5.036, 2.907, -2.313], [3.777, 5.088, -2.313], [6.294, 0.727, -2.313], [0.0, 2.907, -2.313], [-1.259, 5.088, -2.313], [1.259, 0.727, -2.313], [2.518, 2.907, -2.313], [1.259, 5.088, -2.313], [3.777, 0.727, -2.313], [-1.259, 3.634, -1.799], [-2.518, 5.814, -1.799], [0.0, 1.454, -1.799], [1.259, 3.634, -1.799], [0.0, 5.814, -1.799], [2.518, 1.454, -1.799], [3.777, 3.634, -1.799], [2.518, 5.814, -1.799], [5.036, 1.454, -1.799], [-1.259, 3.634, -0.257], [-2.518, 5.814, -0.257], [0.0, 1.454, -0.257], [1.259, 3.634, -0.257], [0.0, 5.814, -0.257], [2.518, 1.454, -0.257], [3.777, 3.634, -0.257], [2.518, 5.814, -0.257], [5.036, 1.454, -0.257], [0.0, 4.361, 0.257], [-1.259, 6.541, 0.257], [1.259, 2.18, 0.257], [2.518, 4.361, 0.257], [1.259, 6.541, 0.257], [3.777, 2.18, 0.257], [5.036, 4.361, 0.257], [0.0, 0.0, 0.257], [-1.259, 2.18, 0.257], [0.0, 4.361, 1.799], [-1.259, 6.541, 1.799], [1.259, 2.18, 1.799], [2.518, 4.361, 1.799], [1.259, 6.541, 1.799], [3.777, 2.18, 1.799], [5.036, 4.361, 1.799], [0.0, 0.0, 1.799], [-1.259, 2.18, 1.799], [1.259, 5.088, 2.313], [3.777, 0.727, 2.313], [2.518, 2.907, 2.313], [3.777, 5.088, 2.313], [6.294, 0.727, 2.313], [5.036, 2.907, 2.313], [-1.259, 5.088, 2.313], [1.259, 0.727, 2.313], [0.0, 2.907, 2.313], [1.26, 5.087, 3.854], [3.778, 0.727, 3.858], [2.518, 2.908, 3.853], [3.778, 5.088, 3.854], [6.295, 0.727, 3.856], [5.036, 2.908, 3.856], [-1.258, 5.086, 3.858], [1.259, 0.728, 3.857], [0.0, 2.907, 3.855], [-2.518, 5.814, 4.37], [0.003, 5.813, 4.371], [2.518, 1.457, 4.369], [1.259, 3.634, 4.367], [3.776, 3.634, 4.367], [-0.0, 1.454, 4.371], [5.038, 1.455, 4.373], [2.518, 5.814, 4.367], [-1.258, 3.631, 4.372], [3.778, 3.633, 5.907], [1.26, 3.634, 5.907], [-2.519, 5.813, 5.912], [0.003, 5.813, 5.913], [2.519, 1.455, 5.91], [0.001, 1.454, 5.915], [2.518, 5.813, 5.908], [-1.256, 3.632, 5.916], [5.039, 1.454, 5.917], [-1.258, 6.541, 6.419], [3.779, 2.184, 6.428], [1.26, 2.185, 6.428], [-2.519, 4.356, 6.427], [0.006, 4.357, 6.428], [1.265, 6.539, 6.428], [2.52, 4.36, 6.425], [-0.004, -0.002, 6.428], [-1.256, 2.18, 6.44], [2.519, -0.001, 7.947], [3.782, 2.186, 7.97], [-2.522, 4.356, 7.969], [2.519, 4.359, 7.969], [0.007, 4.355, 7.97], [5.044, -0.001, 7.97], [1.258, 2.186, 7.97], [3.772, 6.539, 7.97], [6.297, 2.178, 7.994], [3.786, 0.727, 8.458], [1.256, 0.729, 8.459], [-1.254, 5.078, 8.456], [1.271, 5.082, 8.494], [3.771, 5.08, 8.495], [2.522, 2.913, 8.496], [0.006, 2.907, 8.51], [6.299, 0.72, 8.511], [5.037, 2.908, 8.509], [1.259, 0.728, 9.966], [3.781, 0.728, 9.965], [-1.257, 5.083, 9.963], [2.52, 2.913, 10.049], [3.773, 5.083, 10.048], [1.268, 5.082, 10.048], [0.008, 2.91, 10.074], [6.297, 0.72, 10.074], [5.03, 2.909, 10.072], [2.528, 1.426, 10.474], [-0.006, 5.818, 10.476], [-2.489, 5.82, 10.473], [-1.248, 3.648, 10.59], [5.029, 1.436, 10.592], [0.029, 1.438, 10.591], [2.528, 5.808, 10.612], [1.27, 3.63, 10.614], [3.783, 3.63, 10.612], [2.524, 1.35, 11.8], [-2.425, 5.865, 11.8], [-0.083, 5.862, 11.8], [-1.255, 3.706, 11.973], [4.978, 1.412, 11.975], [0.071, 1.417, 11.977], [2.524, 5.807, 12.044], [3.775, 3.634, 12.044], [1.266, 3.638, 12.045], [-1.252, 2.179, 13.308], [4.216, 5.327, 13.359], [0.842, 5.343, 13.361], [2.516, 2.411, 13.358], [2.524, 4.371, 16.645], [0.624, 1.104, 16.632], [-1.255, 4.363, 16.633], [4.418, 1.109, 16.635], [-1.262, 2.2, 19.356], [-3.15, 5.467, 19.352], [2.519, 2.197, 19.37], [0.63, 5.466, 19.373], [4.417, 1.098, 22.093], [2.528, 4.371, 22.097], [0.636, 1.1, 22.081], [-1.254, 4.372, 22.076]]}}, {"contact_face": "(0001)", "contact_strains_percent": [6.6, 6.6], "area_angstrom2": 38.4, "formula": "C154Ho18O14", "electron_barrier_eV": 4.27, "hole_barrier_eV": 1.03, "interface_energy_J_per_m2": -6.64, "k_mesh": [6, 6, 1], "largest_force_eV_per_angstrom": 0.117, "relaxation_settled": true, "thickest_mixed_layer_angstrom": 0.0, "contact_atoms": 18, "contact_atoms_over_3.6_angstrom_from_the_semiconductors": 12, "structure_from_the_learned_potential": {"lattice_angstrom": [[-1.259, 6.541, 0.0], [-5.035, -4.361, 0.0], [-1.456, -2.317, 41.51]], "species": ["Ho", "Ho", "Ho", "Ho", "Ho", "Ho", "O", "O", "O", "O", "O", "O", "O", "C", "C", "C", "C", "C", "C", "C", "C", "C", "C", "C", "C", "C", "C", "C", "C", "C", "C", "C", "C", "C", "C", "C", "C", "C", "C", "C", "C", "C", "C", "C", "C", "C", "C", "C", "C", "C", "C", "C", "C", "C", "C", "C", "C", "C", "C", "C", "C", "C", "C", "C", "C", "C", "C", "C", "C", "C", "C", "C", "C", "C", "C", "C", "C", "C", "C", "C", "C", "C", "C", "C", "C", "C", "C", "C", "C", "C", "C", "C", "C", "C", "C", "C", "C", "C", "C", "C", "C", "C", "C", "C", "C", "C", "C", "C", "C", "C", "C", "C", "C", "C", "C", "C", "C", "C", "C", "C", "C", "C", "C", "C", "C", "C", "C", "C", "C", "C", "C", "C", "C", "C", "C", "C", "C", "C", "C", "C", "C", "C", "C", "C", "C", "C", "C", "C", "C", "C", "C", "C", "C", "C", "C", "C", "C", "C", "C", "C", "C", "C", "C", "C", "C", "C", "C", "O", "O", "O", "O", "O", "O", "O", "Ho", "Ho", "Ho", "Ho", "Ho", "Ho", "Ho", "Ho", "Ho", "Ho", "Ho", "Ho"], "cartesian_positions_angstrom": [[-2.88, 0.705, -16.592], [-1.642, 4.326, -16.582], [-4.162, -2.918, -16.584], [-3.077, 3.094, -13.298], [-1.138, 0.062, -13.298], [-4.526, -1.055, -13.295], [-1.258, 2.177, -12.129], [-2.621, -0.017, -11.934], [-2.486, 4.464, -11.933], [-3.708, -2.263, -11.919], [-3.82, 2.092, -11.829], [-5.095, 0.068, -11.83], [-6.192, 2.19, -11.828], [-1.259, 2.177, -10.645], [-2.549, -0.009, -10.55], [-2.508, 4.39, -10.548], [-3.754, -2.21, -10.542], [-3.784, 2.157, -10.49], [-5.05, 0.013, -10.489], [-6.268, 2.181, -10.49], [-2.506, 2.906, -10.058], [-1.266, 0.73, -10.056], [-5.037, -1.47, -10.056], [-2.518, -1.456, -10.019], [-3.781, 0.717, -9.972], [-1.262, 5.092, -9.973], [-5.026, 2.902, -9.966], [-2.502, 2.908, -8.494], [-1.262, 0.734, -8.494], [-2.517, -1.451, -8.475], [-5.04, -1.467, -8.49], [-3.774, 0.717, -8.454], [-5.028, 2.904, -8.454], [-1.263, 5.087, -8.457], [-2.512, 1.455, -7.964], [-1.255, 3.628, -7.961], [-3.779, -0.736, -7.959], [-3.764, 3.634, -7.958], [-5.037, -2.911, -7.96], [-1.26, -0.721, -7.956], [-5.033, 1.448, -7.938], [-2.51, 1.455, -6.421], [-1.255, 3.631, -6.42], [-3.776, -0.731, -6.418], [-5.029, 1.453, -6.411], [-3.769, 3.635, -6.416], [-5.034, -2.908, -6.421], [-1.257, -0.724, -6.415], [-3.774, -2.182, -5.905], [-2.513, 0.002, -5.903], [-5.034, -0.001, -5.901], [-2.513, 4.361, -5.907], [-3.768, 2.18, -5.902], [-6.29, 2.18, -5.9], [-1.253, 2.179, -5.904], [-3.775, -2.179, -4.367], [-5.038, -0.0, -4.361], [-2.516, 0.002, -4.364], [-1.256, 2.182, -4.368], [-5.032, -4.359, -4.362], [-2.513, 4.362, -4.366], [-3.771, 2.18, -4.364], [-5.033, -1.455, -3.849], [-1.258, 5.091, -3.846], [-3.774, 0.726, -3.85], [-5.03, 2.91, -3.852], [-1.257, 0.729, -3.851], [-2.513, 2.906, -3.849], [-2.517, -1.452, -3.853], [-5.036, -1.454, -2.313], [-1.259, 5.088, -2.313], [-3.777, 0.727, -2.313], [-5.036, 2.907, -2.313], [-1.259, 0.727, -2.313], [-2.518, 2.907, -2.313], [-2.518, -1.454, -2.313], [-3.777, -0.727, -1.799], [-5.036, 1.454, -1.799], [-2.518, 1.454, -1.799], [-3.777, 3.634, -1.799], [-5.036, -2.907, -1.799], [-1.259, 3.634, -1.799], [-1.259, -0.727, -1.799], [-3.777, -0.727, -0.257], [-5.036, 1.454, -0.257], [-2.518, 1.454, -0.257], [-3.777, 3.634, -0.257], [-5.036, -2.907, -0.257], [-1.259, 3.634, -0.257], [-1.259, -0.727, -0.257], [-2.518, 0.0, 0.257], [-3.777, 2.18, 0.257], [-1.259, 2.18, 0.257], [-2.518, 4.361, 0.257], [-3.777, -2.18, 0.257], [-5.036, 0.0, 0.257], [-1.259, 6.541, 0.257], [-2.518, 0.0, 1.799], [-3.777, 2.18, 1.799], [-1.259, 2.18, 1.799], [-2.518, 4.361, 1.799], [-3.777, -2.18, 1.799], [-5.036, 0.0, 1.799], [-1.259, 6.541, 1.799], [-1.259, 0.727, 2.313], [-2.518, 2.907, 2.313], [-5.036, -1.454, 2.313], [-1.259, 5.088, 2.313], [-2.518, -1.454, 2.313], [-3.777, 0.727, 2.313], [-5.036, 2.907, 2.313], [-1.258, 0.726, 3.851], [-2.523, 2.906, 3.85], [-5.037, -1.458, 3.848], [-1.258, 5.086, 3.85], [-2.519, -1.456, 3.849], [-3.777, 0.724, 3.85], [-5.038, 2.902, 3.853], [-1.261, 3.628, 4.363], [-2.52, 1.453, 4.362], [-5.036, -2.91, 4.365], [-3.78, -0.731, 4.363], [-3.781, 3.632, 4.366], [-5.032, 1.449, 4.363], [-1.261, -0.73, 4.365], [-1.263, 3.63, 5.903], [-2.518, 1.452, 5.9], [-3.783, -0.73, 5.9], [-1.261, -0.733, 5.904], [-5.036, 1.447, 5.9], [-3.78, 3.635, 5.905], [-5.037, -2.91, 5.902], [-2.524, -0.002, 6.411], [-6.29, 2.172, 6.415], [-5.04, -0.003, 6.417], [-2.518, 4.358, 6.421], [-1.262, 2.179, 6.413], [-3.776, 2.182, 6.414], [-3.783, -2.182, 6.416], [-2.525, 0.001, 7.94], [-6.29, 2.176, 7.954], [-1.264, 2.183, 7.95], [-5.042, -0.002, 7.956], [-3.778, 2.184, 7.958], [-2.517, 4.359, 7.958], [-3.789, -2.185, 7.956], [-1.259, 0.726, 8.446], [-3.786, 0.734, 8.464], [-2.528, -1.46, 8.456], [-5.032, 2.901, 8.48], [-2.516, 2.915, 8.485], [-5.051, -1.454, 8.486], [-1.254, 5.08, 8.484], [-1.261, 0.72, 9.952], [-3.783, 0.729, 9.991], [-2.53, -1.453, 9.975], [-5.037, 2.903, 10.025], [-5.048, -1.458, 10.048], [-2.519, 2.917, 10.048], [-1.257, 5.08, 10.049], [-1.289, -0.725, 10.474], [-2.507, 1.438, 10.482], [-3.772, -0.71, 10.51], [-5.049, -2.94, 10.523], [-3.796, 3.656, 10.556], [-5.021, 1.461, 10.565], [-1.262, 3.629, 10.627], [-1.366, -0.705, 11.81], [-2.443, 1.394, 11.825], [-3.744, -0.663, 11.864], [-5.076, -3.007, 11.892], [-3.819, 3.7, 11.951], [-4.966, 1.473, 11.97], [-1.257, 3.631, 12.092], [-4.546, -1.72, 13.295], [-3.285, 2.286, 13.301], [-1.501, 5.48, 13.307], [-0.986, 1.306, 16.594], [-4.79, 0.561, 16.613], [-3.509, 4.182, 16.632], [-1.835, 5.659, 19.368], [-3.088, 2.014, 19.367], [-4.36, -1.623, 19.369], [-3.518, 4.2, 22.174], [-4.775, 0.571, 22.174], [-0.999, 1.291, 22.179]]}, "structure_relaxed_in_r2scan": {"lattice_angstrom": [[-1.259, 6.541, 0.0], [-5.035, -4.361, 0.0], [-1.312, -2.393, 41.265]], "species": ["Ho", "Ho", "Ho", "Ho", "Ho", "Ho", "O", "O", "O", "O", "O", "O", "O", "C", "C", "C", "C", "C", "C", "C", "C", "C", "C", "C", "C", "C", "C", "C", "C", "C", "C", "C", "C", "C", "C", "C", "C", "C", "C", "C", "C", "C", "C", "C", "C", "C", "C", "C", "C", "C", "C", "C", "C", "C", "C", "C", "C", "C", "C", "C", "C", "C", "C", "C", "C", "C", "C", "C", "C", "C", "C", "C", "C", "C", "C", "C", "C", "C", "C", "C", "C", "C", "C", "C", "C", "C", "C", "C", "C", "C", "C", "C", "C", "C", "C", "C", "C", "C", "C", "C", "C", "C", "C", "C", "C", "C", "C", "C", "C", "C", "C", "C", "C", "C", "C", "C", "C", "C", "C", "C", "C", "C", "C", "C", "C", "C", "C", "C", "C", "C", "C", "C", "C", "C", "C", "C", "C", "C", "C", "C", "C", "C", "C", "C", "C", "C", "C", "C", "C", "C", "C", "C", "C", "C", "C", "C", "C", "C", "C", "C", "C", "C", "C", "C", "C", "C", "C", "O", "O", "O", "O", "O", "O", "O", "Ho", "Ho", "Ho", "Ho", "Ho", "Ho", "Ho", "Ho", "Ho", "Ho", "Ho", "Ho"], "cartesian_positions_angstrom": [[-2.919, 0.71, -16.595], [-1.702, 4.316, -16.617], [-4.213, -2.922, -16.606], [-3.099, 3.074, -13.314], [-1.127, 0.018, -13.311], [-4.558, -1.057, -13.312], [-1.263, 2.18, -12.128], [-2.628, -0.014, -11.955], [-2.482, 4.464, -11.964], [-3.707, -2.268, -11.952], [-3.826, 2.084, -11.836], [-5.101, 0.077, -11.847], [-6.197, 2.206, -11.835], [-1.253, 2.173, -10.648], [-2.542, -0.012, -10.57], [-2.502, 4.382, -10.574], [-3.749, -2.212, -10.568], [-3.779, 2.152, -10.504], [-5.042, 0.004, -10.511], [-6.266, 2.175, -10.502], [-2.506, 2.911, -10.062], [-1.269, 0.736, -10.059], [-5.04, -1.466, -10.061], [-2.519, -1.453, -10.035], [-3.78, 0.723, -9.978], [-1.263, 5.092, -9.982], [-5.032, 2.909, -9.974], [-2.506, 2.908, -8.5], [-1.264, 0.736, -8.498], [-2.516, -1.454, -8.489], [-5.04, -1.463, -8.5], [-3.774, 0.721, -8.464], [-5.03, 2.912, -8.462], [-1.263, 5.088, -8.466], [-2.515, 1.457, -7.968], [-1.259, 3.632, -7.968], [-3.779, -0.733, -7.968], [-3.768, 3.637, -7.967], [-5.04, -2.902, -7.966], [-1.262, -0.72, -7.968], [-5.035, 1.454, -7.952], [-2.514, 1.454, -6.426], [-1.257, 3.63, -6.425], [-3.776, -0.734, -6.425], [-5.034, 1.452, -6.42], [-3.77, 3.633, -6.426], [-5.035, -2.907, -6.425], [-1.261, -0.723, -6.425], [-3.773, -2.183, -5.911], [-2.518, -0.0, -5.912], [-5.033, -0.003, -5.909], [-2.516, 4.362, -5.91], [-3.773, 2.179, -5.909], [-6.294, 2.181, -5.909], [-1.257, 2.178, -5.907], [-3.776, -2.182, -4.369], [-5.035, -0.002, -4.367], [-2.519, -0.001, -4.369], [-1.259, 2.18, -4.366], [-5.037, -4.361, -4.368], [-2.517, 4.361, -4.367], [-3.774, 2.181, -4.368], [-5.034, -1.455, -3.854], [-1.258, 5.087, -3.853], [-3.776, 0.727, -3.854], [-5.035, 2.906, -3.854], [-1.26, 0.726, -3.853], [-2.517, 2.908, -3.853], [-2.518, -1.454, -3.855], [-5.036, -1.454, -2.313], [-1.259, 5.088, -2.313], [-3.777, 0.727, -2.313], [-5.036, 2.907, -2.313], [-1.259, 0.727, -2.313], [-2.518, 2.907, -2.313], [-2.518, -1.454, -2.313], [-3.777, -0.727, -1.799], [-5.036, 1.454, -1.799], [-2.518, 1.454, -1.799], [-3.777, 3.634, -1.799], [-5.036, -2.907, -1.799], [-1.259, 3.634, -1.799], [-1.259, -0.727, -1.799], [-3.777, -0.727, -0.257], [-5.036, 1.454, -0.257], [-2.518, 1.454, -0.257], [-3.777, 3.634, -0.257], [-5.036, -2.907, -0.257], [-1.259, 3.634, -0.257], [-1.259, -0.727, -0.257], [-2.518, 0.0, 0.257], [-3.777, 2.18, 0.257], [-1.259, 2.18, 0.257], [-2.518, 4.361, 0.257], [-3.777, -2.18, 0.257], [-5.036, 0.0, 0.257], [-1.259, 6.541, 0.257], [-2.518, 0.0, 1.799], [-3.777, 2.18, 1.799], [-1.259, 2.18, 1.799], [-2.518, 4.361, 1.799], [-3.777, -2.18, 1.799], [-5.036, 0.0, 1.799], [-1.259, 6.541, 1.799], [-1.259, 0.727, 2.313], [-2.518, 2.907, 2.313], [-5.036, -1.454, 2.313], [-1.259, 5.088, 2.313], [-2.518, -1.454, 2.313], [-3.777, 0.727, 2.313], [-5.036, 2.907, 2.313], [-1.262, 0.726, 3.853], [-2.519, 2.908, 3.854], [-5.039, -1.453, 3.855], [-1.261, 5.09, 3.854], [-2.519, -1.451, 3.855], [-3.778, 0.727, 3.855], [-5.037, 2.908, 3.854], [-1.261, 3.637, 4.368], [-2.518, 1.455, 4.368], [-5.039, -2.908, 4.367], [-3.779, -0.727, 4.369], [-3.778, 3.636, 4.369], [-5.036, 1.455, 4.369], [-1.26, -0.725, 4.371], [-1.264, 3.641, 5.908], [-2.522, 1.458, 5.91], [-3.784, -0.723, 5.91], [-1.263, -0.724, 5.912], [-5.038, 1.455, 5.911], [-3.782, 3.639, 5.912], [-5.041, -2.905, 5.91], [-2.525, 0.002, 6.423], [-6.294, 2.18, 6.426], [-5.042, 0.003, 6.427], [-2.52, 4.366, 6.428], [-1.264, 2.191, 6.425], [-3.779, 2.187, 6.426], [-3.784, -2.177, 6.428], [-2.525, 0.003, 7.956], [-6.294, 2.182, 7.967], [-1.264, 2.19, 7.966], [-5.044, 0.003, 7.969], [-3.78, 2.191, 7.971], [-2.521, 4.364, 7.971], [-3.787, -2.178, 7.971], [-1.263, 0.734, 8.458], [-3.787, 0.738, 8.474], [-2.53, -1.454, 8.474], [-5.038, 2.911, 8.496], [-2.522, 2.924, 8.5], [-5.047, -1.446, 8.496], [-1.26, 5.089, 8.498], [-1.264, 0.731, 9.962], [-3.785, 0.741, 10.002], [-2.531, -1.449, 9.998], [-5.037, 2.913, 10.046], [-5.048, -1.448, 10.044], [-2.52, 2.925, 10.055], [-1.26, 5.088, 10.055], [-1.295, -0.704, 10.498], [-2.512, 1.462, 10.504], [-3.783, -0.69, 10.533], [-5.061, -2.914, 10.544], [-3.799, 3.669, 10.597], [-5.042, 1.472, 10.588], [-1.266, 3.642, 10.624], [-1.362, -0.691, 11.83], [-2.433, 1.418, 11.838], [-3.75, -0.639, 11.879], [-5.084, -2.996, 11.901], [-3.817, 3.705, 12.004], [-5.01, 1.467, 11.999], [-1.244, 3.62, 12.065], [-4.476, -1.757, 13.307], [-3.381, 2.178, 13.322], [-1.572, 5.328, 13.336], [-0.996, 1.233, 16.586], [-4.801, 0.496, 16.624], [-3.527, 4.121, 16.63], [-1.826, 5.607, 19.313], [-3.067, 1.955, 19.32], [-4.354, -1.674, 19.317], [-3.445, 4.13, 21.957], [-4.708, 0.491, 21.957], [-0.924, 1.227, 21.964]]}}], "run_times": ["structure search with the learned potential PET-MAD, 2 runs (186 to 240 atoms): 1,317 to 1,894 s each on 16 vCPUs (AMD EPYC).", "r²SCAN relaxation in our DFT code, 2 runs (186 to 240 atoms): 204 to 288 s each on 16 vCPUs (AMD EPYC).", "r²SCAN single point in our DFT code, 2 runs (186 to 240 atoms): 1,025 to 1,142 s each on 16 vCPUs (AMD EPYC)."]}